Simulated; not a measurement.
{"reaction": "[La(C₆H₄O₂)(H₂O)₆]⁺ ⇌ [La(C₆H₄O₂)(OH)(H₂O)₄] + H₂O + H⁺", "what": "Loss of a proton from La(III) with 1 × catecholate, at a net charge of +1", "ligand": {"name": "catecholate", "as_a_neutral_molecule": "C₆H₆O₂", "SMILES_without_its_movable_protons,_and_with_its_donors_numbered": "[O-:1]c1ccccc1[O-:2]"}, "about": "An equilibrium in water at 25 °C and infinite dilution, of the sort that decides what wet etches, cleans and polishes dissolve and keep in solution. A complex here has one central atom, and is given in its lowest form found, with whatever number of bound waters that has. Ions and ligands are crossed to fill series, so many of these species would really precipitate, polymerise or react further, or form too slowly to be seen, and none of that is considered.", "series": ["Loss of a proton from M(III) with 1 × catecholate, at a net charge of +1", "Loss of a proton from La(III) with 1 × L, at a net charge of +1", "Loss of a proton from La(III) with n × catecholate, at a net charge of +3 − 2n", "Loss of a proton from La(III) with 1 × catecholate, at a net charge of q"], "method": {"solvent": "There are two models of the water, both inside a continuum. The fuller one gives each solute 12 explicit outer waters, beyond any that are bound to its centre. The other has no outer waters. The continuum has no hydrogen bonds, and hydrates small or highly charged ions too weakly, so without outer waters a reaction that neutralises charge is often too favourable by many powers of ten.", "structures": "The learned potential OrbMol-v2, with a cheap continuum and corrections from DFT, searched the number of bound waters, the donors, the protons' places, the shape and the conformation. The lowest forms were then relaxed in B3LYP-D4 by PySCF, in C-PCM water with SMD's radii, with def2-SVP on H to F, def2-TZVP on heavier atoms (less the main groups' f functions), and diffuse functions on N, chalcogens and halogens. They were ranked by their free energy in ωB97M-V, the main method, less 8 kJ/mol for each bound water, which is our estimate of its gain from outer waters. The lowest was given outer waters, as were any close second and any likely form with one or two more bound waters, which may last only among outer ones. The lowest of those was then taken, by that method and the potential's vibrations, or by DFT's own where those were in doubt. It's used in every method. The model with no outer waters uses the form from which that cluster was begun, which needn't be its own lowest. Except under its clusters, a species is described below as it is with no outer waters.", "outer_waters": "The learned potential searched about 250 arrangements of the outer waters on that form, and B3LYP-D4 relaxed the whole of the likeliest cluster in which the solute keeps its protons and ligands. Its vibrations are from one-sided differences of DFT's forces, less the potential's estimate of their anharmonic error. A solute X has the chemical potential of X(H₂O)₁₂, less that of (H₂O)₁₂ at a twelfth of the liquid's concentration. One minimum so stands for the liquid's many arrangements. Bound waters may come off as it relaxes, which leaves more than 12 outer ones, and those further ones are subtracted at water's own chemical potential. The solute's conformation isn't searched again among the waters, so it may keep an inner hydrogen bond that they would really open. A free ligand, or an ion with only water's ligands, usually has the mean of two or three independent searches. Any CCSD(T) value with outer waters is ωB97M-V's, plus what CCSD(T) changes in the reaction without them, in which each proton is for this counted as H₃O⁺ less H₂O. There is none if a species has another form among the waters.", "free_energies": "All methods share the terms for nuclear motion: a rigid rotor with B3LYP-D4's unscaled harmonic vibrations, from differences of its forces, with Grimme's free-rotor entropy for modes under about 100 cm⁻¹. Small imaginary wavenumbers, which waters' nearly free turns often give, count as real. The terms include the spin's multiplicity and the symmetry number, which for a complex and its clusters is that of its donors on the nearest ideal polyhedron, halved if it's chiral and its ligand isn't. A linear complex has the whole molecule's, if that is larger. Other forms, conformers and orbital degeneracy aren't counted. Solutes are at 1 mol/L, and water is the pure liquid.", "stand_ins": "So it searched again, with a closed-shell element standing in for the centre, for the forms and outer waters of [La(C₆H₄O₂)(H₂O)₇]⁺, and for the forms and outer waters of [La(C₆H₄O₂)(OH)(H₂O)₄]. DFT relaxed both results with the real element, and the second was taken if it was clearly lower or a new form.", "energies": "Final energies are single points by PySCF, in the def2-TZVPD basis with density fitting, in SMD's continuum of water at 25 °C, with SMD18's radii for Br and I and at least 2 Å for each metal. Elements past Kr have def2's scalar-relativistic core potentials, and there is no other relativity, no spin–orbit coupling and no counterpoise correction. The second continuum is C-PCM, with 1.2 times the van der Waals radii (1.32 Å for H, and at least 2.4 Å for metals) and no surface tensions. The values in a vacuum are on the same structures. There most ions with two or more negative charges don't bind their last electrons, which only the basis holds in.", "water": "With outer waters, a water molecule's chemical potential is the step from (H₂O)₁₂ to (H₂O)₁₃, by the means of about 16 searches of each. Without them, it's that of one molecule in the continuum, at 55.34 mol/L.", "protons": "With outer waters, the proton's chemical potential is calculated, as the step from (H₂O)₁₂ to H⁺(H₂O)₁₂. Without them it isn't calculated: its hydration free energy is −1112.5 kJ/mol, which Tissandier and colleagues derived from measurements (as given by Kelly, Cramer and Truhlar, J. Phys. Chem. B 111, 408).", "properties": "Charges, spins and Wiberg's bond orders are of ωB97M-V's orbitals in SMD, in intrinsic atomic orbitals that are built on the free atoms' Hartree–Fock orbitals. The frontier levels are that calculation's too, where the lowest empty one is often a diffuse state, and the dipole is about the centre of mass.", "tests": "Of 464 species that were searched again with twice the starts, 13 came out over 14 kJ/mol lower with outer waters, which is 2.5 powers of ten in a constant, and 13 as much higher. The largest fall was 25 kJ/mol. Of 925 searches of outer waters on ions that had several, 1 ended over 25 kJ/mol above their middle one, or the lower of two. Such a stray is left out, but wouldn't be noticed in a complex with a ligand, which nearly always has only one. In 189 reactions with no outer waters, ωB97M-V/def2-QZVPPD was 2.9 kJ/mol from the main method on average (4.2% of their free energies' mean size). In 189 reactions with no outer waters, ωB97M-V by Psi4 was 0.9 kJ/mol from the main method on average (1.3% of their free energies' mean size).", "runs": "The runs below include those on rival forms, whose warnings needn't apply to the forms that are used."}, "results": [{"model": "with 12 outer waters", "equation": "[La(C₆H₄O₂)(H₂O)₆]⁺ ⇌ [La(C₆H₄O₂)(OH)(H₂O)₄] + H₂O + H⁺", "known_error": "Against 183 pKa values of complexes and oxoacids that were measured, or follow from measured constants, ωB97M-V's values with 12 outer waters were 1.6 powers of ten off on average (26% of their mean size), with a mean error of −0.3. The other methods' average misses were: PBE0-D3(BJ) 2.2, r²SCAN-D4 2.6, CCSD(T) 2.1 (on 81). Between like-charged cases that differ only in the ion or the ligand, the 1548 changes were off by 55% of their measured mean size, and 90% of the 1221 of a power of ten or more had the right sign. Within one oxidation state, the 563 changes were off by 80% of their measured mean size, and 85% of the 362 of a power of ten or more had the right sign. The check of ωB97M-V, whose marks were 2 powers of ten, 50% and 85%, was missed. For the 50 with this case's charges, the mean error was −0.1, with a standard deviation of 2.5. Too few have this ion or this ligand to give an error for those.", "scatter": "Independent searches of one solute's outer waters scatter by about 6 kJ/mol, which here is a standard deviation of about 1.4 in the value.", "pKa": {"ωB97M-V": 12.3, "PBE0-D3(BJ)": 9.6, "r²SCAN-D4": 9.5}, "agreement": "The 3 methods agree in sign, and span 2.8, or 23% of ωB97M-V's value. They share the structures and the model of the water, whose errors aren't in that spread."}, {"model": "with no outer waters", "equation": "[La(C₆H₄O₂)(H₂O)₇]⁺ ⇌ [La(C₆H₄O₂)(OH)(H₂O)₄] + 2 H₂O + H⁺", "known_error": "Against 184 pKa values of complexes and oxoacids that were measured, or follow from measured constants, ωB97M-V's values with no outer waters were 3.7 powers of ten off on average (61% of their mean size), with a mean error of −1.6. The other methods' average misses were: PBE0-D3(BJ) 3.7, r²SCAN-D4 3.6, LC-ωPBE-D3(BJ) 3.8, CCSD(T) 4.3 (on 98). Between like-charged cases that differ only in the ion or the ligand, the 1583 changes were off by 91% of their measured mean size, and 87% of the 1256 of a power of ten or more had the right sign. Within one oxidation state, the 564 changes were off by 118% of their measured mean size, and 85% of the 363 of a power of ten or more had the right sign. The check of ωB97M-V, whose marks were 2 powers of ten, 50% and 85%, was missed. For the 50 with this case's charges, the mean error was −2.6, with a standard deviation of 3.1. Too few have this ion or this ligand to give an error for those.", "pKa": {"ωB97M-V": 11.7, "PBE0-D3(BJ)": 13.4, "r²SCAN-D4": 13.6, "LC-ωPBE-D3(BJ)": 13.4}, "agreement": "The 4 methods agree in sign, and span 1.9, or 16% of ωB97M-V's value. They share the structures and the model of the water, whose errors aren't in that spread.", "in_another_continuum": {"ωB97M-V in C-PCM": 12.5}}], "free_energy's_parts_kJ_per_mol": {"ωB97M-V energy in a vacuum": 1170.5, "ωB97M-V SMD solvation": 118.2, "the protons' cited hydration": -1112.5, "B3LYP-D4 nuclear motion, with spin and symmetry": -109.2, "total with no outer waters": 67.0, "ωB97M-V change to the model with outer waters": 3.5, "total with 12 outer waters": 70.5}, "species": [{"species": "[La(C₆H₄O₂)(H₂O)₇]⁺", "spin": "singlet", "coordination_number": 9, "shape": "capped square antiprismatic", "bonds_to_the_centre": [{"donor": "phenolic O of C₆H₄O₂", "B3LYP-D4_lengths_Å": [2.473, 2.512], "ωB97M-V_bond_orders": [0.39, 0.34]}, {"donor": "H₂O", "B3LYP-D4_lengths_Å": [2.661, 2.665, 2.67, 2.687, 2.702, 2.741, 2.803], "ωB97M-V_bond_orders": [0.25, 0.24, 0.24, 0.23, 0.22, 0.2, 0.18]}], "ωB97M-V_charges_e": {"La": 1.67, "C₆H₄O₂": -1.37, "H₂O, on average": 0.1}, "most_positive_proton": {"on": "O", "ωB97M-V_charge_e": 0.425, "B3LYP-D4_bond_length_Å": 0.97}, "ωB97M-V_levels_eV": {"highest filled": -7.229, "lowest empty": 0.361}, "ωB97M-V_dipole_D": 19.81, "ωB97M-V_SMD_solvation_energy_kJ_per_mol": -443.8, "B3LYP-D4_zero_point_energy_kJ_per_mol": 659.1, "symmetry_number": 1, "searched": {"relaxations by the learned potential": 704, "constitutions ranked by DFT": 105, "forms that DFT began to relax": 19}, "other_forms": [{"form": "[La(C₆H₄O₂)(H₂O)₆]⁺", "spin": "singlet", "shape": "dodecahedral", "donors": {"phenolic O of C₆H₄O₂": 2, "H₂O": 6}, "free_energy_above_it_with_no_outer_waters_kJ_per_mol": {"ωB97M-V": 1.7, "PBE0-D3(BJ)": -0.4, "r²SCAN-D4": 4.2, "LC-ωPBE-D3(BJ)": -1.2}}, {"form": "[La(C₆H₄O₂)(H₂O)₅]⁺", "spin": "singlet", "shape": "capped octahedral", "donors": {"phenolic O of C₆H₄O₂": 2, "H₂O": 5}, "free_energy_above_it_with_no_outer_waters_kJ_per_mol": {"ωB97M-V": 0.5, "PBE0-D3(BJ)": -4.0, "r²SCAN-D4": 4.4, "LC-ωPBE-D3(BJ)": -6.6}}], "B3LYP-D4_harmonic_wavenumbers_cm⁻¹": "29 35 38 42 57 59 69 73 75 82 85 88 94 96 101 113 115 134 136 141 162 184 199 205 209 219 231 236 238 244 256 271 276 286 303 311 320 347 355 358 361 384 399 412 432 482 521 585 588 607 637 751 757 771 793 813 867 880 935 976 1044 1105 1140 1226 1285 1287 1347 1465 1510 1557 1562 1568 1569 1572 1572 1585 1606 1617 3154 3158 3169 3182 3333 3365 3567 3756 3760 3764 3764 3810 3811 3813 3835 3837 3841 3842", "B3LYP-D4_atoms_Å": "La 0.000 0.000 0.000; O -0.913 -1.989 1.233; C -0.157 -2.539 2.194; C -0.523 -3.710 2.875; C 0.293 -4.251 3.884; C 1.490 -3.616 4.223; C 1.873 -2.442 3.553; C 1.073 -1.885 2.541; O 1.407 -0.768 1.884; H -1.464 -4.197 2.602; H -0.015 -5.166 4.399; H 2.132 -4.028 5.007; H 2.809 -1.937 3.811; O -1.184 2.330 -0.547; O 0.101 0.415 -2.653; O 0.553 1.703 2.076; O -2.315 0.217 1.565; O -1.869 -1.531 -1.208; O 2.275 1.255 -0.576; O 1.525 -1.933 -1.021; H -1.943 2.562 0.011; H -1.505 2.413 -1.459; H 0.975 0.620 -3.020; H -0.236 -0.314 -3.197; H 1.218 2.388 1.911; H 1.055 0.902 2.372; H -2.024 -0.716 1.727; H -2.116 0.695 2.385; H -2.760 -1.155 -1.283; H -1.885 -2.092 -0.404; H 2.862 1.394 0.184; H 2.827 0.816 -1.242; H 1.705 -2.627 -0.366; H 1.158 -2.401 -1.788", "its_clusters_with_outer_waters": [{"its_form_in_this_cluster": {"form": "[La(C₆H₄O₂)(H₂O)₆]⁺", "spin": "singlet", "shape": "dodecahedral", "donors": {"phenolic O of C₆H₄O₂": 2, "H₂O": 6}}, "hydrogen_bonds_given_to_the_outer_waters": 11, "hydrogen_bonds_taken_from_them": 8, "ωB97M-V_charge_on_them_e": 0.12, "B3LYP-D4_bonds_to_the_centre_Å": {"phenolic O of C₆H₄O₂": [2.475, 2.492], "H₂O": [2.619, 2.651, 2.692, 2.713, 2.713, 2.731]}, "ωB97M-V_chemical_potential_less_that_with_no_outer_waters_kJ_per_mol": -38.4}], "the_first_cluster's_B3LYP-D4_atoms_Å": "La 0.000 0.000 0.000; O -0.723 -1.195 2.064; C 0.203 -1.522 2.988; C -0.123 -2.148 4.198; C 0.878 -2.490 5.124; C 2.214 -2.207 4.836; C 2.557 -1.580 3.627; C 1.571 -1.229 2.690; O 1.841 -0.635 1.526; H -1.174 -2.367 4.407; H 0.604 -2.978 6.064; H 3.000 -2.470 5.550; H 3.602 -1.356 3.394; O -1.977 1.763 -0.081; O -0.259 0.503 -2.672; O 0.374 2.098 1.679; O -2.966 0.002 2.926; O -2.222 -1.390 -0.704; O 2.186 1.197 -1.017; O 0.936 -2.250 -0.959; H -2.866 1.346 -0.047; H -1.922 2.302 -0.899; H 0.596 0.255 -3.086; H -0.929 -0.105 -3.062; H 0.555 2.800 1.000; H 1.200 1.996 2.177; H -2.141 -0.482 2.644; H -2.642 0.912 3.113; H -2.993 -0.882 -0.341; H -2.204 -2.223 -0.180; H 2.987 0.894 -0.522; H 2.318 0.888 -1.935; H 0.856 -3.037 -0.362; H 0.686 -2.531 -1.874; O -4.099 0.150 0.469; H -5.080 0.081 0.443; H -3.813 0.088 1.420; O -1.800 2.517 3.351; H -1.026 2.424 2.748; H -2.318 3.246 2.977; O 4.092 -0.063 0.446; H 4.761 0.306 1.040; H 3.290 -0.326 1.014; O 0.687 -4.292 0.832; H -0.263 -4.109 1.031; H 1.162 -3.971 1.615; O 3.590 -1.834 -1.673; H 3.960 -1.243 -0.983; H 2.698 -2.065 -1.323; O -1.857 -3.365 1.176; H -1.495 -2.536 1.624; H -2.558 -3.707 1.750; O -2.020 -1.473 -3.379; H -2.856 -1.436 -3.867; H -2.249 -1.535 -2.415; O 2.283 -0.306 -3.497; H 2.816 -0.010 -4.250; H 2.880 -0.862 -2.927; O 0.481 -2.657 -3.628; H 1.060 -1.892 -3.813; H -0.432 -2.301 -3.690; O -6.856 -0.044 0.285; H -7.321 0.675 0.742; H -7.211 -0.853 0.687; O -1.077 3.068 -2.330; H -0.762 2.185 -2.644; H -1.448 3.523 -3.100; O 0.979 3.642 -0.486; H 0.229 3.604 -1.119; H 1.537 2.878 -0.755"}, {"species": "[La(C₆H₄O₂)(OH)(H₂O)₄]", "spin": "singlet", "coordination_number": 7, "shape": "distorted pentagonal bipyramidal", "opposite_each_other": ["H₂O and H₂O", "H₂O and OH"], "bonds_to_the_centre": [{"donor": "phenolic O of C₆H₄O₂", "B3LYP-D4_lengths_Å": [2.463, 2.472], "ωB97M-V_bond_orders": [0.4, 0.39]}, {"donor": "OH", "B3LYP-D4_lengths_Å": [2.315], "ωB97M-V_bond_orders": [0.72]}, {"donor": "H₂O", "B3LYP-D4_lengths_Å": [2.688, 2.717, 2.736, 2.738], "ωB97M-V_bond_orders": [0.22, 0.21, 0.2, 0.19]}], "ωB97M-V_charges_e": {"La": 1.65, "C₆H₄O₂": -1.41, "OH": -0.59, "H₂O, on average": 0.09}, "most_positive_proton": {"on": "O", "ωB97M-V_charge_e": 0.425, "B3LYP-D4_bond_length_Å": 0.971}, "ωB97M-V_levels_eV": {"highest filled": -7.114, "lowest empty": 0.458}, "ωB97M-V_dipole_D": 16.63, "ωB97M-V_SMD_solvation_energy_kJ_per_mol": -264.0, "B3LYP-D4_zero_point_energy_kJ_per_mol": 499.7, "symmetry_number": 1, "searched": {"relaxations by the learned potential": 352, "constitutions ranked by DFT": 57, "forms that DFT began to relax": 18}, "other_forms": [{"form": "[La(C₆H₄O₂)(OH)(H₂O)₃]", "spin": "singlet", "shape": "trigonal prismatic", "donors": {"phenolic O of C₆H₄O₂": 2, "OH": 1, "H₂O": 3}, "free_energy_above_it_with_no_outer_waters_kJ_per_mol": {"ωB97M-V": -9.0, "PBE0-D3(BJ)": -12.5, "r²SCAN-D4": -8.0, "LC-ωPBE-D3(BJ)": -12.5}}, {"form": "[La(C₆H₄O₂)(OH)(H₂O)₅]", "spin": "singlet", "shape": "dodecahedral", "donors": {"phenolic O of C₆H₄O₂": 2, "H₂O": 5, "OH": 1}, "free_energy_above_it_with_no_outer_waters_kJ_per_mol": {"ωB97M-V": 11.9, "PBE0-D3(BJ)": 11.2, "r²SCAN-D4": 6.6, "LC-ωPBE-D3(BJ)": 14.0}}], "B3LYP-D4_harmonic_wavenumbers_cm⁻¹": "20 26 33 46 48 52 60 71 74 86 102 116 120 153 166 168 176 182 209 220 226 236 243 276 281 290 317 336 361 372 381 390 431 476 519 585 591 607 693 706 754 762 803 863 875 932 973 1043 1104 1140 1225 1282 1284 1348 1465 1509 1557 1567 1570 1577 1605 1612 3152 3157 3168 3182 3397 3507 3756 3761 3813 3814 3836 3838 3871", "B3LYP-D4_atoms_Å": "La 0.000 0.000 0.000; O 0.128 0.185 2.453; C 0.011 1.405 2.987; C -0.231 1.627 4.353; C -0.348 2.929 4.870; C -0.222 4.029 4.019; C 0.021 3.830 2.649; C 0.142 2.538 2.112; O 0.375 2.304 0.815; H -0.329 0.758 5.011; H -0.538 3.074 5.938; H -0.313 5.046 4.412; H 0.121 4.685 1.973; O 2.115 -0.649 -0.682; O -0.613 2.134 -1.599; O -2.545 0.668 0.757; O -0.762 -2.128 1.508; O -1.595 -1.114 -1.855; H 3.021 -0.886 -0.906; H -1.561 2.274 -1.748; H -0.398 2.623 -0.767; H -2.525 1.221 1.555; H -3.045 1.189 0.110; H -0.140 -2.871 1.549; H -0.533 -1.548 2.269; H -1.659 -0.618 -2.686; H -2.515 -1.258 -1.580", "forms_compared_with_outer_waters": {"about": "Each is from its own search, and as DFT left it. Their free energies are by ωB97M-V and the learned potential's vibrations, and are unsure by about 10 kJ/mol. ", "forms": [{"form": "[La(C₆H₄O₂)(OH)(H₂O)₄]", "spin": "singlet", "shape": "pentagonal bipyramidal", "donors": {"phenolic O of C₆H₄O₂": 2, "OH": 1, "H₂O": 4}, "free_energy_kJ_per_mol": 0}, {"form": "[La(C₆H₄O₂)(OH)(H₂O)₅]", "spin": "singlet", "shape": "dodecahedral", "donors": {"phenolic O of C₆H₄O₂": 2, "H₂O": 5, "OH": 1}, "free_energy_kJ_per_mol": 5}, {"form": "[La(C₆H₄O₂)(OH)(H₂O)₄]", "spin": "singlet", "shape": "capped trigonal prismatic", "donors": {"phenolic O of C₆H₄O₂": 2, "OH": 1, "H₂O": 4}, "free_energy_kJ_per_mol": 12}, {"form": "[La(C₆H₄O₂)(OH)(H₂O)₃]", "spin": "singlet", "shape": "trigonal prismatic", "donors": {"phenolic O of C₆H₄O₂": 2, "OH": 1, "H₂O": 3}, "free_energy_kJ_per_mol": 12}]}, "its_clusters_with_outer_waters": [{"hydrogen_bonds_given_to_the_outer_waters": 8, "hydrogen_bonds_taken_from_them": 9, "ωB97M-V_charge_on_them_e": -0.2, "B3LYP-D4_bonds_to_the_centre_Å": {"phenolic O of C₆H₄O₂": [2.504, 2.506], "OH": [2.434], "H₂O": [2.602, 2.65, 2.702, 2.734]}, "ωB97M-V_chemical_potential_less_that_with_no_outer_waters_kJ_per_mol": -60.1}], "the_first_cluster's_B3LYP-D4_atoms_Å": "La 0.000 0.000 0.000; O -0.598 -1.838 1.590; C 0.306 -2.821 1.753; C 0.305 -3.685 2.857; C 1.273 -4.695 2.980; C 2.248 -4.849 1.993; C 2.260 -3.995 0.879; C 1.304 -2.978 0.742; O 1.263 -2.142 -0.312; H -0.466 -3.556 3.622; H 1.257 -5.357 3.851; H 3.005 -5.634 2.082; H 3.019 -4.110 0.100; O -1.629 0.088 -1.807; O -2.143 0.866 1.400; O 1.263 0.680 2.229; O 2.238 0.650 -1.157; O -3.903 0.739 -0.649; O -0.034 2.709 -0.364; O -2.633 -2.719 0.019; H -1.542 -0.529 -2.551; H -2.328 0.266 2.164; H -2.900 0.780 0.761; H 1.089 1.559 2.656; H 1.131 0.019 2.926; H 3.114 0.212 -1.013; H 2.406 1.598 -1.375; H -3.933 1.704 -0.821; H -3.104 0.429 -1.177; H -0.550 3.153 0.342; H -0.592 2.768 -1.182; H -1.925 -2.391 0.635; H -3.048 -1.911 -0.320; O 4.569 -0.760 -0.979; H 4.116 -1.491 -1.473; H 4.745 -1.123 -0.097; O -2.309 -1.015 3.375; H -1.598 -1.426 2.790; H -1.853 -0.740 4.184; O 0.699 3.090 3.334; H -0.124 3.333 2.845; H 1.350 3.764 3.087; O -0.706 -1.734 -3.945; H -0.872 -2.202 -4.777; H -0.699 -2.431 -3.232; O 1.568 -0.170 -3.758; H 0.749 -0.718 -3.798; H 1.719 0.037 -2.808; O -1.555 3.443 1.831; H -1.914 2.518 1.767; H -2.307 4.027 2.011; O 2.251 3.307 -1.830; H 1.851 3.138 -2.712; H 1.477 3.329 -1.226; O 0.928 2.465 -4.169; H 1.153 1.499 -4.153; H 1.073 2.760 -5.081; O -3.507 3.543 -1.126; H -3.068 3.792 -0.297; H -2.767 3.326 -1.736; O -1.454 2.532 -2.682; H -1.529 1.550 -2.428; H -0.700 2.591 -3.307; O 2.962 -2.527 -2.311; H 2.629 -1.931 -3.005; H 2.301 -2.425 -1.561; O -0.626 -3.394 -1.840; H -1.419 -3.226 -1.282; H 0.097 -2.940 -1.337"}], "run_times": ["a search by a learned potential (OrbMol-v2, with a cheap continuum), with single points and forces by B3LYP-D4 in C-PCM water in PySCF, 3 runs (36 to 40 atoms): 1,721 to 2,438 s each on 8 vCPUs (AMD EPYC).", "relaxation of the likeliest forms by B3LYP-D4 in C-PCM water, in PySCF, 5 runs (36 to 37 atoms): 235 to 3,098 s each on 16 vCPUs (AMD EPYC, Intel Xeon).", "a search by a learned potential (OrbMol-v2, with a cheap continuum and a closed-shell stand-in for the centre), with single points and forces by B3LYP-D4 in C-PCM water in PySCF, 3 runs (36 to 37 atoms): 1,911 to 3,072 s each on 8 vCPUs (AMD EPYC).", "a search by a learned potential (OrbMol-v2, with a cheap continuum), with single points by B3LYP-D4 in C-PCM water in PySCF (3 atoms): 18 s on 8 vCPUs (AMD EPYC).", "relaxation of the likeliest forms by B3LYP-D4 in C-PCM water, in PySCF (3 atoms): 17 s on 4 vCPUs (AMD EPYC).", "vibrations by B3LYP-D4 in C-PCM water, in PySCF (3 atoms): 5 s on 4 vCPUs (AMD EPYC).", "def2-TZVPD single points in PySCF, in four functionals in SMD water, and in ωB97M-V also in C-PCM and a vacuum, 4 runs (3 to 24 atoms): 11 to 1,323 s each on 4 vCPUs (AMD EPYC, Intel Xeon).", "def2-TZVPD single points in PySCF, in four functionals in SMD water, and in ωB97M-V also in C-PCM and a vacuum, 9 runs (27 to 37 atoms): 858 to 2,412 s each on 8 vCPUs (AMD EPYC, Intel Xeon).", "vibrations by B3LYP-D4 in C-PCM water, in PySCF, 5 runs (24 to 31 atoms): 816 to 1,578 s each on 16 vCPUs (AMD EPYC).", "vibrations by B3LYP-D4 in C-PCM water, in PySCF (34 atoms): 1,304 s on 32 vCPUs (AMD EPYC).", "a search of outer waters by a learned potential (OrbMol-v2, with a cheap continuum), 5 runs (60 to 70 atoms): 913 to 2,229 s each on 32 vCPUs (AMD EPYC, Intel Xeon).", "relaxation with outer waters by B3LYP-D4 in C-PCM water, in PySCF, 8 runs (63 to 70 atoms): 1,036 to 3,943 s each on 32 vCPUs (AMD EPYC, Intel Xeon).", "a search of outer waters by a learned potential (OrbMol-v2, with a cheap continuum), with a closed-shell stand-in for the centre, 5 runs (60 to 70 atoms): 1,795 to 2,704 s each on 32 vCPUs (AMD EPYC).", "vibrations with outer waters by B3LYP-D4 in C-PCM water, in PySCF, 10 runs (69 to 70 atoms): 3,040 to 7,703 s each on 32 vCPUs (AMD EPYC, Intel Xeon).", "def2-TZVPD single points in PySCF, in three functionals in SMD water, 2 runs (69 to 70 atoms): 1,106 to 1,820 s each on 60 vCPUs (AMD EPYC).", "a search for forms with more bound waters by a learned potential (OrbMol-v2, with a cheap continuum), with single points by B3LYP-D4 in C-PCM water in PySCF (33 atoms): 330 s on 8 vCPUs (AMD EPYC).", "relaxation with outer waters by B3LYP-D4 in C-PCM water, in PySCF, 2 runs (60 atoms): 1,964 to 3,013 s each on 16 vCPUs (AMD EPYC, Intel Xeon).", "def2-TZVPD single points in PySCF, in three functionals in SMD water, 3 runs (60 to 66 atoms): 1,084 to 1,963 s each on 32 vCPUs (AMD EPYC)."]}